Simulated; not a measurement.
{"series": "dissociative adsorption, as the site's atoms change (reaction: SiH₂Cl₂(g) → SiH₂Cl* + Cl*; crystal: Si₀.₇₅Ge₀.₂₅; face: (001)-2×1; cover of the other sites: H; site: the two atoms of one dimer; strain: that of growth on Si)", "what_changes": "the site's atoms", "about": "These values are gathered from the members' own records, and the series may have further members that aren't given here. A pair of members is compared in the methods that have both. The methods disagree on it if two put it in opposite orders, each by more than any stated margin, and it's otherwise too close to tell if one is within that margin. Signs are counted likewise. A percentage is null where the mean size is within the margin. Agreement between methods doesn't show that they're right.", "quantities": [{"quantity": "the barrier from the lowest earlier minimum on the surface to the saddle, in eV", "methods_and_checks": [{"for": ["at the two atoms of one dimer (bare Ge and bare Ge)"], "about": "Plane-wave PAW DFT on slabs in the DFT code, with no zero-point terms. A learned potential proposed the structures, r²SCAN+rVV10 converged them, and any other method is a single point on those. This sort of step missed our check against measurements. Against 3 measured activation energies of hydrides' and HCl's sticking on Si(001) and Ge(001), with zero-point terms added and the lowest of our mechanisms for each, r²SCAN+rVV10 was off by 0.33 eV on average (98% of their mean size), and too low in each. On the same structures the error was 0.26 eV (77%) in HSE06-D3(BJ), 0.21 eV (62%) in rev-vdW-DF2, 0.19 eV (57%) in RPBE. An apparent activation energy of sticking is only a rough measure of the saddle's energy from the gas. RPBE has no dispersion term, so can put a state that dispersion binds, as it does a large adsorbed molecule, far too high. The methods' agreement is therefore also counted without it. A value “on a cluster” is a hybrid's on the slab, corrected to the named method on a cluster that is cut from it, and so isn't independent of that hybrid's."}, {"for": ["at the two atoms of one dimer (bare Si and bare Ge)", "at the two atoms of one dimer (bare Si and bare Si)"], "about": "Plane-wave PAW DFT on slabs in the DFT code, with no zero-point terms. A learned potential proposed the structures, r²SCAN+rVV10 converged them, and any other method is a single point on those. This sort of step missed our check against measurements. Against 3 measured activation energies of hydrides' and HCl's sticking on Si(001) and Ge(001), with zero-point terms added and the lowest of our mechanisms for each, r²SCAN+rVV10 was off by 0.33 eV on average (98% of their mean size), and too low in each. On the same structures the error was 0.26 eV (77%) in HSE06-D3(BJ), 0.21 eV (62%) in rev-vdW-DF2, 0.19 eV (57%) in RPBE. An apparent activation energy of sticking is only a rough measure of the saddle's energy from the gas. RPBE has no dispersion term, so can put a state that dispersion binds, as it does a large adsorbed molecule, far too high. The methods' agreement is therefore also counted without it."}], "members": [{"member": "at the two atoms of one dimer (bare Ge and bare Ge)", "r²SCAN+rVV10": 0.32, "HSE06-D3(BJ)": 0.33, "rev-vdW-DF2": 0.43, "RPBE": 0.5, "ωB97M-V on a cluster": 0.47}, {"member": "at the two atoms of one dimer (bare Si and bare Ge)", "note": "Its own record lists a doubt.", "r²SCAN+rVV10": 0.13, "HSE06-D3(BJ)": 0.14, "rev-vdW-DF2": 0.2, "RPBE": 0.21, "ωB97M-V": 0.23}, {"member": "at the two atoms of one dimer (bare Si and bare Si)", "r²SCAN+rVV10": 0.06, "HSE06-D3(BJ)": 0.02, "rev-vdW-DF2": 0.09, "RPBE": 0.1, "ωB97M-V": 0.12}], "agreement": {"margin": 0.03, "all methods but RPBE and ωB97M-V on a cluster": {"on_each_member's_sign": {"agree": 2, "disagree": 0, "too_close_to_tell": 1}, "on_each_pair's_order": {"agree": 3, "disagree": 0}}, "all methods": {"on_each_member's_sign": {"agree": 2, "disagree": 0, "too_close_to_tell": 1}, "on_each_pair's_order": {"agree": 3, "disagree": 0}}, "HSE06-D3(BJ) against r²SCAN+rVV10": {"on_each_member's_sign": {"agree": 2, "disagree": 0, "too_close_to_tell": 1}, "on_each_pair's_order": {"agree": 3, "disagree": 0}, "mean_difference": -0.00667, "mean_absolute_difference_as_percent_of_the_mean_size": 11.8, "mean_absolute_difference_in_changes_between_members_as_percent_of_their_mean_size": 19.2}, "rev-vdW-DF2 against r²SCAN+rVV10": {"on_each_member's_sign": {"agree": 3, "disagree": 0}, "on_each_pair's_order": {"agree": 3, "disagree": 0}, "mean_difference": 0.07, "mean_absolute_difference_as_percent_of_the_mean_size": 41.2, "mean_absolute_difference_in_changes_between_members_as_percent_of_their_mean_size": 30.8}, "ωB97M-V against r²SCAN+rVV10": {"on_each_member's_sign": {"agree": 2, "disagree": 0}, "on_each_pair's_order": {"agree": 1, "disagree": 0}, "mean_difference": 0.08, "mean_absolute_difference_as_percent_of_the_mean_size": 84.2, "mean_absolute_difference_in_changes_between_members_as_percent_of_their_mean_size": 57.1}, "RPBE against r²SCAN+rVV10": {"on_each_member's_sign": {"agree": 3, "disagree": 0}, "on_each_pair's_order": {"agree": 3, "disagree": 0}, "mean_difference": 0.1, "mean_absolute_difference_as_percent_of_the_mean_size": 58.8, "mean_absolute_difference_in_changes_between_members_as_percent_of_their_mean_size": 53.8}}}, {"quantity": "the largest rise on the whole way from the reactants to the products, any desorption included, in eV", "methods_and_checks": [{"for": ["at the two atoms of one dimer (bare Ge and bare Ge)"], "about": "Plane-wave PAW DFT on slabs in the DFT code, with no zero-point terms. A learned potential proposed the structures, r²SCAN+rVV10 converged them, and any other method is a single point on those. This sort of step missed our check against measurements. Against 3 measured activation energies of hydrides' and HCl's sticking on Si(001) and Ge(001), with zero-point terms added and the lowest of our mechanisms for each, r²SCAN+rVV10 was off by 0.33 eV on average (98% of their mean size), and too low in each. On the same structures the error was 0.26 eV (77%) in HSE06-D3(BJ), 0.21 eV (62%) in rev-vdW-DF2, 0.19 eV (57%) in RPBE. An apparent activation energy of sticking is only a rough measure of the saddle's energy from the gas. RPBE has no dispersion term, so can put a state that dispersion binds, as it does a large adsorbed molecule, far too high. The methods' agreement is therefore also counted without it. A value “on a cluster” is a hybrid's on the slab, corrected to the named method on a cluster that is cut from it, and so isn't independent of that hybrid's."}, {"for": ["at the two atoms of one dimer (bare Si and bare Ge)", "at the two atoms of one dimer (bare Si and bare Si)"], "about": "Plane-wave PAW DFT on slabs in the DFT code, with no zero-point terms. A learned potential proposed the structures, r²SCAN+rVV10 converged them, and any other method is a single point on those. This sort of step missed our check against measurements. Against 3 measured activation energies of hydrides' and HCl's sticking on Si(001) and Ge(001), with zero-point terms added and the lowest of our mechanisms for each, r²SCAN+rVV10 was off by 0.33 eV on average (98% of their mean size), and too low in each. On the same structures the error was 0.26 eV (77%) in HSE06-D3(BJ), 0.21 eV (62%) in rev-vdW-DF2, 0.19 eV (57%) in RPBE. An apparent activation energy of sticking is only a rough measure of the saddle's energy from the gas. RPBE has no dispersion term, so can put a state that dispersion binds, as it does a large adsorbed molecule, far too high. The methods' agreement is therefore also counted without it."}], "members": [{"member": "at the two atoms of one dimer (bare Ge and bare Ge)", "r²SCAN+rVV10": 0.32, "HSE06-D3(BJ)": 0.33, "rev-vdW-DF2": 0.43, "RPBE": 0.58, "ωB97M-V on a cluster": 0.47}, {"member": "at the two atoms of one dimer (bare Si and bare Ge)", "note": "Its own record lists a doubt.", "r²SCAN+rVV10": 0.13, "HSE06-D3(BJ)": 0.14, "rev-vdW-DF2": 0.2, "RPBE": 0.35, "ωB97M-V": 0.23}, {"member": "at the two atoms of one dimer (bare Si and bare Si)", "r²SCAN+rVV10": 0.06, "HSE06-D3(BJ)": 0.02, "rev-vdW-DF2": 0.09, "RPBE": 0.23, "ωB97M-V": 0.12}], "agreement": {"margin": 0.03, "all methods but RPBE and ωB97M-V on a cluster": {"on_each_member's_sign": {"agree": 2, "disagree": 0, "too_close_to_tell": 1}, "on_each_pair's_order": {"agree": 3, "disagree": 0}}, "all methods": {"on_each_member's_sign": {"agree": 2, "disagree": 0, "too_close_to_tell": 1}, "on_each_pair's_order": {"agree": 3, "disagree": 0}}, "HSE06-D3(BJ) against r²SCAN+rVV10": {"on_each_member's_sign": {"agree": 2, "disagree": 0, "too_close_to_tell": 1}, "on_each_pair's_order": {"agree": 3, "disagree": 0}, "mean_difference": -0.00667, "mean_absolute_difference_as_percent_of_the_mean_size": 11.8, "mean_absolute_difference_in_changes_between_members_as_percent_of_their_mean_size": 19.2}, "rev-vdW-DF2 against r²SCAN+rVV10": {"on_each_member's_sign": {"agree": 3, "disagree": 0}, "on_each_pair's_order": {"agree": 3, "disagree": 0}, "mean_difference": 0.07, "mean_absolute_difference_as_percent_of_the_mean_size": 41.2, "mean_absolute_difference_in_changes_between_members_as_percent_of_their_mean_size": 30.8}, "ωB97M-V against r²SCAN+rVV10": {"on_each_member's_sign": {"agree": 2, "disagree": 0}, "on_each_pair's_order": {"agree": 1, "disagree": 0}, "mean_difference": 0.08, "mean_absolute_difference_as_percent_of_the_mean_size": 84.2, "mean_absolute_difference_in_changes_between_members_as_percent_of_their_mean_size": 57.1}, "RPBE against r²SCAN+rVV10": {"on_each_member's_sign": {"agree": 3, "disagree": 0}, "on_each_pair's_order": {"agree": 3, "disagree": 0}, "mean_difference": 0.217, "mean_absolute_difference_as_percent_of_the_mean_size": 127.5, "mean_absolute_difference_in_changes_between_members_as_percent_of_their_mean_size": 34.6}}}, {"quantity": "the saddle's energy from the gas, in eV", "methods_and_checks": [{"for": ["at the two atoms of one dimer (bare Ge and bare Ge)"], "about": "Plane-wave PAW DFT on slabs in the DFT code, with no zero-point terms. A learned potential proposed the structures, r²SCAN+rVV10 converged them, and any other method is a single point on those. This sort of step missed our check against measurements. Against 3 measured activation energies of hydrides' and HCl's sticking on Si(001) and Ge(001), with zero-point terms added and the lowest of our mechanisms for each, r²SCAN+rVV10 was off by 0.33 eV on average (98% of their mean size), and too low in each. On the same structures the error was 0.26 eV (77%) in HSE06-D3(BJ), 0.21 eV (62%) in rev-vdW-DF2, 0.19 eV (57%) in RPBE. An apparent activation energy of sticking is only a rough measure of the saddle's energy from the gas. RPBE has no dispersion term, so can put a state that dispersion binds, as it does a large adsorbed molecule, far too high. The methods' agreement is therefore also counted without it. A value “on a cluster” is a hybrid's on the slab, corrected to the named method on a cluster that is cut from it, and so isn't independent of that hybrid's."}, {"for": ["at the two atoms of one dimer (bare Si and bare Ge)", "at the two atoms of one dimer (bare Si and bare Si)"], "about": "Plane-wave PAW DFT on slabs in the DFT code, with no zero-point terms. A learned potential proposed the structures, r²SCAN+rVV10 converged them, and any other method is a single point on those. This sort of step missed our check against measurements. Against 3 measured activation energies of hydrides' and HCl's sticking on Si(001) and Ge(001), with zero-point terms added and the lowest of our mechanisms for each, r²SCAN+rVV10 was off by 0.33 eV on average (98% of their mean size), and too low in each. On the same structures the error was 0.26 eV (77%) in HSE06-D3(BJ), 0.21 eV (62%) in rev-vdW-DF2, 0.19 eV (57%) in RPBE. An apparent activation energy of sticking is only a rough measure of the saddle's energy from the gas. RPBE has no dispersion term, so can put a state that dispersion binds, as it does a large adsorbed molecule, far too high. The methods' agreement is therefore also counted without it."}], "members": [{"member": "at the two atoms of one dimer (bare Ge and bare Ge)", "r²SCAN+rVV10": -0.09, "HSE06-D3(BJ)": -0.2, "rev-vdW-DF2": 0.04, "RPBE": 0.58, "ωB97M-V on a cluster": -0.06}, {"member": "at the two atoms of one dimer (bare Si and bare Ge)", "note": "Its own record lists a doubt.", "r²SCAN+rVV10": -0.28, "HSE06-D3(BJ)": -0.4, "rev-vdW-DF2": -0.18, "RPBE": 0.35, "ωB97M-V": -0.33}, {"member": "at the two atoms of one dimer (bare Si and bare Si)", "r²SCAN+rVV10": -0.32, "HSE06-D3(BJ)": -0.5, "rev-vdW-DF2": -0.28, "RPBE": 0.23, "ωB97M-V": -0.41}], "agreement": {"margin": 0.03, "all methods but RPBE and ωB97M-V on a cluster": {"on_each_member's_sign": {"agree": 2, "disagree": 1}, "on_each_pair's_order": {"agree": 3, "disagree": 0}}, "all methods": {"on_each_member's_sign": {"agree": 0, "disagree": 3}, "on_each_pair's_order": {"agree": 3, "disagree": 0}}, "HSE06-D3(BJ) against r²SCAN+rVV10": {"on_each_member's_sign": {"agree": 3, "disagree": 0}, "on_each_pair's_order": {"agree": 3, "disagree": 0}, "mean_difference": -0.137, "mean_absolute_difference_as_percent_of_the_mean_size": 59.4, "mean_absolute_difference_in_changes_between_members_as_percent_of_their_mean_size": 30.4}, "rev-vdW-DF2 against r²SCAN+rVV10": {"on_each_member's_sign": {"agree": 2, "disagree": 1}, "on_each_pair's_order": {"agree": 3, "disagree": 0}, "mean_difference": 0.09, "mean_absolute_difference_as_percent_of_the_mean_size": 39.1, "mean_absolute_difference_in_changes_between_members_as_percent_of_their_mean_size": 39.1}, "ωB97M-V against r²SCAN+rVV10": {"on_each_member's_sign": {"agree": 2, "disagree": 0}, "on_each_pair's_order": {"agree": 1, "disagree": 0}, "mean_difference": -0.07, "mean_absolute_difference_as_percent_of_the_mean_size": 23.3, "mean_absolute_difference_in_changes_between_members_as_percent_of_their_mean_size": 100.0}, "RPBE against r²SCAN+rVV10": {"on_each_member's_sign": {"agree": 0, "disagree": 3}, "on_each_pair's_order": {"agree": 3, "disagree": 0}, "mean_difference": 0.617, "mean_absolute_difference_as_percent_of_the_mean_size": 268.1, "mean_absolute_difference_in_changes_between_members_as_percent_of_their_mean_size": 52.2}}}, {"quantity": "the adsorption energy, in eV", "methods_and_checks": [{"for": ["at the two atoms of one dimer (bare Ge and bare Ge)"], "about": "Plane-wave PAW DFT on slabs in the DFT code, with no zero-point terms. A learned potential proposed the structures, r²SCAN+rVV10 converged them, and any other method is a single point on those. This sort of step missed our check against measurements. Against 3 measured activation energies of hydrides' and HCl's sticking on Si(001) and Ge(001), with zero-point terms added and the lowest of our mechanisms for each, r²SCAN+rVV10 was off by 0.33 eV on average (98% of their mean size), and too low in each. On the same structures the error was 0.26 eV (77%) in HSE06-D3(BJ), 0.21 eV (62%) in rev-vdW-DF2, 0.19 eV (57%) in RPBE. An apparent activation energy of sticking is only a rough measure of the saddle's energy from the gas. RPBE has no dispersion term, so can put a state that dispersion binds, as it does a large adsorbed molecule, far too high. The methods' agreement is therefore also counted without it. A value “on a cluster” is a hybrid's on the slab, corrected to the named method on a cluster that is cut from it, and so isn't independent of that hybrid's."}, {"for": ["at the two atoms of one dimer (bare Si and bare Ge)", "at the two atoms of one dimer (bare Si and bare Si)"], "about": "Plane-wave PAW DFT on slabs in the DFT code, with no zero-point terms. A learned potential proposed the structures, r²SCAN+rVV10 converged them, and any other method is a single point on those. This sort of step missed our check against measurements. Against 3 measured activation energies of hydrides' and HCl's sticking on Si(001) and Ge(001), with zero-point terms added and the lowest of our mechanisms for each, r²SCAN+rVV10 was off by 0.33 eV on average (98% of their mean size), and too low in each. On the same structures the error was 0.26 eV (77%) in HSE06-D3(BJ), 0.21 eV (62%) in rev-vdW-DF2, 0.19 eV (57%) in RPBE. An apparent activation energy of sticking is only a rough measure of the saddle's energy from the gas. RPBE has no dispersion term, so can put a state that dispersion binds, as it does a large adsorbed molecule, far too high. The methods' agreement is therefore also counted without it."}], "members": [{"member": "at the two atoms of one dimer (bare Ge and bare Ge)", "r²SCAN+rVV10": -0.41, "HSE06-D3(BJ)": -0.53, "rev-vdW-DF2": -0.39, "RPBE": 0.08, "ωB97M-V on a cluster": -0.53}, {"member": "at the two atoms of one dimer (bare Si and bare Ge)", "note": "Its own record lists a doubt.", "r²SCAN+rVV10": -0.41, "HSE06-D3(BJ)": -0.54, "rev-vdW-DF2": -0.39, "RPBE": 0.14, "ωB97M-V": -0.55}, {"member": "at the two atoms of one dimer (bare Si and bare Si)", "r²SCAN+rVV10": -0.38, "HSE06-D3(BJ)": -0.52, "rev-vdW-DF2": -0.38, "RPBE": 0.13, "ωB97M-V": -0.53}], "agreement": {"margin": 0.03, "all methods but RPBE and ωB97M-V on a cluster": {"on_each_member's_sign": {"agree": 3, "disagree": 0}, "on_each_pair's_order": {"agree": 0, "disagree": 0, "too_close_to_tell": 3}}, "all methods": {"on_each_member's_sign": {"agree": 0, "disagree": 3}, "on_each_pair's_order": {"agree": 0, "disagree": 0, "too_close_to_tell": 3}}, "HSE06-D3(BJ) against r²SCAN+rVV10": {"on_each_member's_sign": {"agree": 3, "disagree": 0}, "on_each_pair's_order": {"agree": 0, "disagree": 0, "too_close_to_tell": 3}, "mean_difference": -0.13, "mean_absolute_difference_as_percent_of_the_mean_size": 32.5, "mean_absolute_difference_in_changes_between_members_as_percent_of_their_mean_size": null}, "rev-vdW-DF2 against r²SCAN+rVV10": {"on_each_member's_sign": {"agree": 3, "disagree": 0}, "on_each_pair's_order": {"agree": 0, "disagree": 0, "too_close_to_tell": 3}, "mean_difference": 0.0133, "mean_absolute_difference_as_percent_of_the_mean_size": 3.3, "mean_absolute_difference_in_changes_between_members_as_percent_of_their_mean_size": null}, "ωB97M-V against r²SCAN+rVV10": {"on_each_member's_sign": {"agree": 2, "disagree": 0}, "on_each_pair's_order": {"agree": 0, "disagree": 0, "too_close_to_tell": 1}, "mean_difference": -0.145, "mean_absolute_difference_as_percent_of_the_mean_size": 36.7, "mean_absolute_difference_in_changes_between_members_as_percent_of_their_mean_size": null}, "RPBE against r²SCAN+rVV10": {"on_each_member's_sign": {"agree": 0, "disagree": 3}, "on_each_pair's_order": {"agree": 0, "disagree": 0, "too_close_to_tell": 3}, "mean_difference": 0.517, "mean_absolute_difference_as_percent_of_the_mean_size": 129.2, "mean_absolute_difference_in_changes_between_members_as_percent_of_their_mean_size": null}}}, {"quantity": "the reaction energy, in eV", "methods_and_checks": [{"for": ["at the two atoms of one dimer (bare Ge and bare Ge)"], "about": "Plane-wave PAW DFT on slabs in the DFT code, with no zero-point terms. A learned potential proposed the structures, r²SCAN+rVV10 converged them, and any other method is a single point on those. This sort of step missed our check against measurements. Against 3 measured activation energies of hydrides' and HCl's sticking on Si(001) and Ge(001), with zero-point terms added and the lowest of our mechanisms for each, r²SCAN+rVV10 was off by 0.33 eV on average (98% of their mean size), and too low in each. On the same structures the error was 0.26 eV (77%) in HSE06-D3(BJ), 0.21 eV (62%) in rev-vdW-DF2, 0.19 eV (57%) in RPBE. An apparent activation energy of sticking is only a rough measure of the saddle's energy from the gas. RPBE has no dispersion term, so can put a state that dispersion binds, as it does a large adsorbed molecule, far too high. The methods' agreement is therefore also counted without it. A value “on a cluster” is a hybrid's on the slab, corrected to the named method on a cluster that is cut from it, and so isn't independent of that hybrid's."}, {"for": ["at the two atoms of one dimer (bare Si and bare Ge)", "at the two atoms of one dimer (bare Si and bare Si)"], "about": "Plane-wave PAW DFT on slabs in the DFT code, with no zero-point terms. A learned potential proposed the structures, r²SCAN+rVV10 converged them, and any other method is a single point on those. This sort of step missed our check against measurements. Against 3 measured activation energies of hydrides' and HCl's sticking on Si(001) and Ge(001), with zero-point terms added and the lowest of our mechanisms for each, r²SCAN+rVV10 was off by 0.33 eV on average (98% of their mean size), and too low in each. On the same structures the error was 0.26 eV (77%) in HSE06-D3(BJ), 0.21 eV (62%) in rev-vdW-DF2, 0.19 eV (57%) in RPBE. An apparent activation energy of sticking is only a rough measure of the saddle's energy from the gas. RPBE has no dispersion term, so can put a state that dispersion binds, as it does a large adsorbed molecule, far too high. The methods' agreement is therefore also counted without it."}], "members": [{"member": "at the two atoms of one dimer (bare Ge and bare Ge)", "r²SCAN+rVV10": -1.64, "HSE06-D3(BJ)": -1.83, "rev-vdW-DF2": -1.38, "RPBE": -0.8, "ωB97M-V on a cluster": -1.74}, {"member": "at the two atoms of one dimer (bare Si and bare Ge)", "note": "Its own record lists a doubt.", "r²SCAN+rVV10": -2.13, "HSE06-D3(BJ)": -2.3, "rev-vdW-DF2": -1.87, "RPBE": -1.28, "ωB97M-V": -2.27}, {"member": "at the two atoms of one dimer (bare Si and bare Si)", "r²SCAN+rVV10": -2.38, "HSE06-D3(BJ)": -2.56, "rev-vdW-DF2": -2.19, "RPBE": -1.62, "ωB97M-V": -2.5}], "agreement": {"margin": 0.03, "all methods but RPBE and ωB97M-V on a cluster": {"on_each_member's_sign": {"agree": 3, "disagree": 0}, "on_each_pair's_order": {"agree": 3, "disagree": 0}}, "all methods": {"on_each_member's_sign": {"agree": 3, "disagree": 0}, "on_each_pair's_order": {"agree": 3, "disagree": 0}}, "HSE06-D3(BJ) against r²SCAN+rVV10": {"on_each_member's_sign": {"agree": 3, "disagree": 0}, "on_each_pair's_order": {"agree": 3, "disagree": 0}, "mean_difference": -0.18, "mean_absolute_difference_as_percent_of_the_mean_size": 8.8, "mean_absolute_difference_in_changes_between_members_as_percent_of_their_mean_size": 2.7}, "rev-vdW-DF2 against r²SCAN+rVV10": {"on_each_member's_sign": {"agree": 3, "disagree": 0}, "on_each_pair's_order": {"agree": 3, "disagree": 0}, "mean_difference": 0.237, "mean_absolute_difference_as_percent_of_the_mean_size": 11.5, "mean_absolute_difference_in_changes_between_members_as_percent_of_their_mean_size": 9.5}, "ωB97M-V against r²SCAN+rVV10": {"on_each_member's_sign": {"agree": 2, "disagree": 0}, "on_each_pair's_order": {"agree": 1, "disagree": 0}, "mean_difference": -0.13, "mean_absolute_difference_as_percent_of_the_mean_size": 5.8, "mean_absolute_difference_in_changes_between_members_as_percent_of_their_mean_size": 8.0}, "RPBE against r²SCAN+rVV10": {"on_each_member's_sign": {"agree": 3, "disagree": 0}, "on_each_pair's_order": {"agree": 3, "disagree": 0}, "mean_difference": 0.817, "mean_absolute_difference_as_percent_of_the_mean_size": 39.8, "mean_absolute_difference_in_changes_between_members_as_percent_of_their_mean_size": 12.2}}}]}